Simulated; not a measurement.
{"formula": "ScMg2", "space_group": "I4/mmm", "property": "relaxed structure and formation energy", "method": {"name": "r²SCAN", "program": "dft", "known_error": "On alloys and other crystals with few anions or none in our tests, it missed measured formation enthalpies by 0.05 eV per atom and volumes by 1.5% on average. Its competing phases and elements may have used any of our builds. Put on one zero, their energies agreed within 0.13 meV per atom in nine of ten, but about one magnetic run in fifty ended in another state."}, "notes": ["A learned potential took the relaxation's first steps, and DFT finished it. No distortion of lower symmetry was looked for, except any that an order of spins or orbitals brings, so the crystal may be unstable against one.", "The hull is built from a list of measured and predicted phases of these elements, in the same method. Most of those were relaxed by a learned potential and then loosely by DFT, which in a few left the potential's cell as it was.", "In our tests the cohesive energies of 22 transition metals missed by 0.4 eV per atom on average, and a compound carries its elements' errors in proportion.", "The states at the Fermi level are averaged over about 0.1 eV.", "The formation energy is relative to hcp Sc (ferromagnetic in r²SCAN, unlike the real metal; the moments lower that metal by about 40 meV per Sc atom) and hcp Mg."], "structure": {"cell": {"a": 3.214, "c": 13.381}, "sites": [["Sc", "2a", 0, 0, 0], ["Mg", "4e", 0, 0, 0.3314]], "relaxed_in": "r²SCAN", "before_relaxation": {"source": "a calculated one from the Alexandria database", "space_group": "I4/mmm", "cell": {"a": 3.212, "c": 13.477}, "sites": [["Sc", "2a", 0, 0, 0], ["Mg", "4e", 0, 0, 0.3326]]}}, "values": {"formation_energy_eV_per_atom": -0.029, "energy_above_hull_meV_per_atom": 6, "cohesive_energy_eV_per_atom": 2.51, "band_gap_eV": 0.0, "states_at_fermi_level_per_eV_per_atom": 0.72, "unenhanced_sommerfeld_coefficient_mJ_per_K2_per_mol_of_atoms": 1.7, "density_g_per_cm3": 2.25, "volume_Å3_per_atom": 23.03, "magnetic_order": "none", "dimensions_of_bonding": 3, "is_polar": false, "nearest_neighbours_Å": {"Mg–Mg": 3.15, "Sc–Mg": 3.2}, "neighbours": {"Sc": "8 Mg at 3.20 Å and 4 Sc at 3.21 Å [cuboctahedron]", "Mg": "8 Mg (4 at 3.15 and 4 at 3.21 Å) and 4 Sc at 3.20 Å [cuboctahedron]"}, "lowest_mixture_of_other_formulas": [{"formula": "ScMg3", "space_group": "P6_3/mmc", "share_of_atoms": 0.667, "formation_energy_eV_per_atom": -0.033, "structure_is_from": "the Materials Project"}, {"formula": "ScMg", "space_group": "Pm-3m", "share_of_atoms": 0.333, "formation_energy_eV_per_atom": -0.039, "structure_is_from": "the Materials Project"}], "energy_above_that_mixture_meV_per_atom": 6}, "notes_on_the_results": {"notes": ["Another structure of this formula, one from the Materials Project in space group Cmcm, lies 8 meV per atom above the crystal.", "The relaxed crystal is itself among the listed phases, one built by analogy.", "Weak moments appear on a coarse mesh of k-points, but not on the finest."]}, "run_times": {"relaxation_and_ground_state": ["The learned potential PET-MAD, first guess at the structure, which DFT may not use (3 atoms): 17 s on 4 vCPUs (AMD EPYC).", "r²SCAN single point, 12 runs: from 4 s (3 atoms, 512 k-points, light settings) to 11 s (6 atoms, 288 k-points, spin-polarised, light settings) on 4 vCPUs (AMD EPYC), summing to 92 s.", "r²SCAN relaxation (3 atoms, 512 k-points, spin-polarised, 6 steps): 16 s on 4 vCPUs (AMD EPYC).", "r²SCAN relaxation, 3 runs (3 atoms, 3,087 k-points): from 8 s (7 steps) to 18 s (spin-polarised, 6 steps) on 16 vCPUs (AMD EPYC), summing to 44 s.", "r²SCAN single point with band energies (3 atoms, 576 k-points, bands at 283 k-points): 7 s on 4 vCPUs (AMD EPYC).", "Together these used 21 vCPU-minutes."]}}